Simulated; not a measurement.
{"formula": "Sr6RuIr2O12", "space_group": "C2/m", "property": "band gap", "method": {"name": "HSE06, without phonons or spin–orbit coupling", "program": "dft", "known_error": "In our tests HSE06 and r²SCAN disagreed on which magnets are half-metals, as on Co₂MnSi and Co₂FeSi, and we have no test of one spin's gap against measurement."}, "notes": ["HSE06 exaggerates a metal's splitting of the spins, and can make a half-metal of one that really has no such gap, or no moments.", "The calculation keeps the crystal's symmetry, so it could miss a gap that needs orbitals or charges to order, or atoms to pair.", "Spin–orbit coupling, which is left out, can open a gap in a partly filled 4d or 5d shell.", "The remaining notes are on the crystal's structure and ground state.", "Without a U, r²SCAN can turn an insulating oxide or halide with moments into a metal.", "The magnetic orders were compared without spin–orbit coupling, which is strong on Ru and Ir, and can change which is lowest.", "r²SCAN can give a metal moments that are too large, or that the real one lacks, and can choose the wrong order."], "caution": "The crystal's structure or ground state is in some doubt; see the notes after the results.", "values": {"band_gap_eV": 0.0, "gap_of_one_spin_eV": 1.26}, "structure": {"cell": {"a": 16.554, "b": 5.518, "c": 6.918, "beta": 113.51}, "sites": [["Sr", "4i", 0.1188, 0, 0.7076], ["Sr", "4i", 0.2163, 0, 0.2921], ["Sr", "4i", 0.4511, 0, 0.7061], ["Ru", "2a", 0, 0, 0], ["Ir", "4i", 0.3343, 0, -0.0003], ["O", "4e", 0.25, 0.25, 0], ["O", "4i", 0.0536, 0, 0.3227], ["O", "4i", 0.2794, 0, 0.674], ["O", "4i", 0.3881, 0, 0.3254], ["O", "8j", 0.0825, 0.2485, 0.0002]], "relaxed_in": "r²SCAN", "starting_structure": "a calculated one from the Materials Project"}, "ground_state": {"method": "r²SCAN", "program": "dft", "energy_above_hull_meV_per_atom": 16, "band_gap_eV": 0.0, "band_gap_with_spin_orbit_eV": 0.0, "magnetic_order": "ferromagnetic", "kind_of_order_is_decided_in_this_method": false}, "notes_on_the_results": {"notes": ["It is a half-metal in HSE06: the majority spin has a gap of 1.26 eV, with the Fermi level about 0.6 eV above the gap's lower edge.", "In r²SCAN it isn't a half-metal.", "The remaining notes are on the crystal's structure and ground state.", "The magnetic order is undecided, since the lowest states are too close to rank with confidence."]}, "run_times": {"this_property": ["HSE06 single point with band energies, 2 runs (21 atoms, 48 k-points, bands at 7 k-points, spin-polarised): 9.7 to 11 min each on 16 vCPUs (AMD EPYC).", "PBEsol+U single point, 6 runs (21 atoms, 9 k-points, spin-polarised): 11 to 24 s each on 4 vCPUs (AMD EPYC), summing to 1.7 min.", "PBEsol+U search for the lowest filling of the orbitals (21 atoms, 9 k-points, spin-polarised, light settings): 2.5 min on 4 vCPUs (AMD EPYC).", "Together these used 5.8 vCPU-hours."]}}